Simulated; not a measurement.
{"material": "amorphous P₀.₇Sn₀.₃O₂.₃₅ on InP", "family": "amorphous insulators on silicon, germanium and other cubic channels", "design": {"channel": "InP", "host": "P", "guest": "Sn", "share": 0.3, "nitrogen": 0}, "what": "band alignment of amorphous P₀.₇Sn₀.₃O₂.₃₅ and InP(001), as the mean of 10 stacks", "method": "A stack is periodic, with two abrupt interfaces on InP(001), and has no native oxide, interlayer, hydrogen or fixed charge. Both of the channel's faces end in In. The insulator has just enough extra anions to take the electrons of the faces' cut bonds. The insulator was melted and quenched between the faces by the learned potential PET-MAD, with every mass set to 25 u, under restraints that keep the channel whole, its back bonds free of anions, the anions apart and the film unpolarised. Then r²SCAN relaxed it for up to about eight steps at one k-point, with the channel's inner planes held, and lined up the two sides by the potentials at their atoms. The insulator's edges are medians over 6 cells of the glass alone, which PET-MAD quenched and r²SCAN relaxed. They are from PBE0 with 1/ε∞ of exact exchange, in one snapshot of PET-MAD's zero-point and 300 K vibrations. The channel's edges are HSE06's at r²SCAN's lattice, with the valence edge raised as spin–orbit coupling raises r²SCAN's. The code is our DFT code, but for the channel's lattice and spin–orbit shift and the glass's ε∞, which are VASP's. The optical permittivity is from r²SCAN in VASP.", "check_against_measurements": {"summary": "This method failed its check, against internal photoemission from one group on 12 channels and photoemission from seven groups on silicon. Between channels, a change in the insulator's conduction edge over the channel's valence edge was 0.68 eV off (root mean square), where 0.5 was allowed and predicting no change gives 0.70. A change of insulator was 0.69 eV off for electrons, against 0.64, and 0.87 for holes, against 0.92. Without silica, both were about twice as far off as predicting no change. Against internal photoemission, the conduction edges of insulators other than silica lay 0.5 eV too low on silicon, on average, and 0.5 eV too high on germanium. Barriers for holes were 0.7 eV too high on average, and Al₂O₃'s and HfO₂'s on silicon 0.9 to 2.3 eV too high. Nine of the alloy channels weren't compared, SiGe among them. The channel's gap, which the barrier for electrons subtracts, is unchecked, as are the density, the permittivity and the bonds.", "properties": {}}, "caveats": ["The potential feels no long-range field, and it sets where the ions near the interface end up, and so the interface's dipole. Melting eight pairs again in r²SCAN moved their mean barriers by up to 0.7 eV, and the standard errors leave that out.", "A stack has a gap if r²SCAN gives it over 0.3 eV at its one k-point. The others are averaged in, and the mean is unsound if they are the majority.", "By our own rule, a cell is partly crystallised if its cations' strongest Bragg peak is over half a perfect crystal's. Glassy ones have 0.15 to 0.4 of it, and some lie between.", "The hybrid's gaps of these glasses can miss those of real films by about 2 eV either way. Silica's is 9.9 eV against a measured 8.9 (Afanas'ev and Stesmans, 2000)."], "percent_of_stacks_with_a_gap": 20.0, "channel_gap_ev": 1.329, "values": {"electron_barrier_ev": null, "hole_barrier_ev": null, "insulator_gap_ev": 6.652, "density_g_cm3": 2.742, "optical_permittivity": 2.208}, "standard_errors_of_sampling": {"electron_barrier_ev": 0.227, "hole_barrier_ev": 0.223, "insulator_gap_ev": 0.099, "density_g_cm3": 0.098, "optical_permittivity": 0.062}, "standard_deviation_between_stacks_ev": 0.655, "with_the_glass_edges_from": {"r2scan": {"electron_barrier_ev": null, "hole_barrier_ev": null}, "hse06": {"electron_barrier_ev": null, "hole_barrier_ev": null}, "dielectric_dependent_pbe0_at_rest": {"electron_barrier_ev": null, "hole_barrier_ev": null}}, "partly_crystallised_but_counted_with_the_rest": {"stacks": "0 of 10", "cells_of_the_glass": "0 of 6"}, "definitions": "The barrier for holes is the channel's valence edge less the insulator's, and that for electrons is the insulator's conduction edge less the channel's. By our own rule, the glass's valence edge passes over one filled level for every 20 anions, which in oxides usually puts it 0.2 to 0.7 eV under the highest, and with nitrogen can put it further. Its conduction edge passes over up to as many empty levels that are spread over fewer than ten atoms.", "notes_on_the_results": {"why_null": "Most of this design's stacks have no gap, so charge can cross their interfaces and pin the line-up. The mean barriers are left null, as are those of each stack with no gap."}, "run_times": ["r²SCAN and HSE06 on the channel's crystal in our DFT code (8 atoms): 28 s on 16 vCPUs (AMD EPYC).", "melt, quench and vibrations of the glass with PET-MAD, 6 runs (114 atoms): 1,634 to 2,052 s each on 4 vCPUs (AMD EPYC, Intel Xeon).", "r²SCAN relaxation of the glass in our DFT code, 6 runs (114 atoms): 377 to 1,208 s each on 16 vCPUs (AMD EPYC, Intel Xeon).", "levels of the glass in our DFT code, once with HSE06 and twice with dielectric-dependent PBE0, 6 runs (114 atoms): 309 to 858 s each on 16 vCPUs (AMD EPYC, Intel Xeon).", "melt and quench of the insulator on the channel with PET-MAD, 10 runs (254 atoms): 630 to 1,626 s each on 16 vCPUs (AMD EPYC, Intel Xeon).", "r²SCAN relaxation of the stack in our DFT code, 10 runs (254 atoms): 309 to 1,168 s each on 16 vCPUs (AMD EPYC, Intel Xeon)."]}